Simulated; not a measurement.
{"formula": "CsTaS3", "space_group": "Pnma", "property": "effective masses", "method": {"name": "r²SCAN+rVV10 without spin–orbit coupling or phonons, as the bare bands' conductivity masses, averaged over each edge's carriers at 300 K", "program": "The DFT code and BoltzTraP2 26.3.1", "known_error": "In our tests against HSE06 with spin–orbit coupling, r²SCAN's mean masses were 8% off for the electrons of 12 semiconductors and 13% off for the holes of nine, which were mostly too light."}, "notes": ["A carrier's mass is the harmonic mean over directions.", "The distance to the next band is the least at one k-point, among the states within 0.1 eV of the edge.", "The remaining notes are on the crystal's structure and ground state.", "The gap in r²SCAN+rVV10 is typically 20 to 30% too narrow, by our tests."], "structure": {"cell": {"a": 6.167, "b": 7.209, "c": 12.965}, "sites": [["Cs", "4c", 0.1979, 0.25, 0.0754], ["Ta", "4c", 0.0369, 0.25, 0.7111], ["S", "4c", 0.1968, 0.25, 0.5586], ["S", "8d", 0.2402, 0.0224, 0.8033]], "relaxed_in": "r²SCAN+rVV10", "starting_structure": "a calculated one from the Alexandria database"}, "values": {"electron_mass_mₑ": 1.3, "electron_masses_by_direction_mₑ": {"along a": 0.79, "along b": 1.0, "along c": 16}, "electron_density_of_states_mass_mₑ": 2.6, "effective_density_of_conduction_states_at_300_K_per_cm3": 1e+20, "conduction_bottom_at": "Γ", "distance_to_the_next_conduction_band_eV": 0.0, "hole_mass_mₑ": 2.5, "hole_masses_by_direction_mₑ": {"along c": 1.8, "along b": 1.9, "along a": 11}, "hole_density_of_states_mass_mₑ": 3.9, "effective_density_of_valence_states_at_300_K_per_cm3": 1.9e+20, "valence_top_at": "Γ", "distance_to_the_next_valence_band_eV": 0.0}, "ground_state": {"method": "r²SCAN+rVV10", "program": "dft", "energy_above_hull_meV_per_atom": 0, "magnetic_order": "none"}, "notes_on_the_results": {"notes": ["The remaining notes are on the crystal's structure and ground state.", "The crystal's relaxation began in space group P2_1/c with 20 atoms in the primitive cell, and ended within 0.03 Å of the higher symmetry of space group Pnma."]}, "run_times": {"this_property": ["r²SCAN+rVV10 single point with band energies, 6 runs (20 atoms, 16 k-points): from 9 s (bands at 38 k-points) to 38 s (bands at 320 k-points) on 16 vCPUs (Intel Xeon), summing to 2.6 min.", "r²SCAN+rVV10 single point with band energies (20 atoms, 16 k-points, bands at 1 k-point): 11 s on 4 vCPUs (AMD EPYC).", "BoltzTraP2, band interpolation and Boltzmann transport (20 atoms, 10 bands, 663 irreducible k-points): 22 s on 4 vCPUs (AMD EPYC).", "Together these used 44 vCPU-minutes."]}}